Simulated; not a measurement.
{"formula": "SrVO2(SeO3)F", "space_group": "Pbca", "property": "point defect", "of": {"defect": "interstitial F"}, "method": {"name": "r²SCAN supercell at one k-point, searched from several starting structures in PBEsol, relaxed in VASP, given its energies by single points in our DFT code, corrected for its size, and set against HSE06's band edges", "program": "VASP 6.6.1 for the supercells' structures, with our DFT code for their energies, our DFT code for the band edges and the permittivity, and pydefect 0.10.1 for the correction", "known_error": "This sort of defect wasn't checked systematically, but donors' levels deeper than 0.1 eV were 0.4 eV from measured ones on average, and anion vacancies' 0.6 eV; formation energies were 0.5 eV off for Schottky and Frenkel pairs, nearly all in halides, and a like calculation of neutral oxygen vacancies was 0.8 eV off. All those tests but the oxygen vacancies' had VASP's energies for the supercells, and not our DFT code's. The cells weren't relaxed again in our DFT code, which would usually change the energies only slightly. A capture's relaxation and emission peak are more sensitive to that."}, "notes": ["Charges from +1 to −1 were calculated, in a supercell of 144 atoms whose images lie 12.7 Å apart. There, at one mean-value k-point, away from Γ, VASP relaxed nine defect structures with PBEsol, and then, with r²SCAN, the best at each charge that the defect held. A relaxation stops, often at its first step in the second functional, once it is predicted to gain under 4 meV more in the first or 8 meV in the second, and that gain is counted. One that runs out of steps may have up to 50 meV left. The size correction (after Kumagai and Oba) uses a static permittivity of 7.0 to 12.9 by axis.", "The remaining notes are on the crystal's structure and ground state.", "In our tests on thirteen oxides of pentavalent V, the gap in r²SCAN was from 13% narrower than the measured one to 30% wider, and more often wider."], "structure": {"cell": {"a": 8.033, "b": 12.888, "c": 9.806}, "sites": [["Sr", "8c", 0.136, 0.1792, 0.2341], ["V", "8c", 0.0862, 0.5962, 0.9511], ["Se", "8c", 0.1707, 0.5915, 0.5542], ["O", "8c", 0.0484, 0.0158, 0.373], ["O", "8c", 0.1284, 0.6122, 0.391], ["O", "8c", 0.1363, 0.1545, 0.5692], ["O", "8c", 0.1859, 0.6684, 0.8428], ["O", "8c", 0.2288, 0.0387, 0.0575], ["F", "8c", 0.0982, 0.7011, 0.1061]], "relaxed_in": "r²SCAN", "starting_structure": "a measured one from the Crystallography Open Database"}, "values": {"host_band_gap_eV": 4.49, "stable_charges": [1, 0, -1], "transition_levels": [{"charges": "+1/0", "above_valence_band_eV": 2.42, "below_conduction_band_eV": 2.06}, {"charges": "0/-1", "above_valence_band_eV": 2.71, "below_conduction_band_eV": 1.78}], "formation_energy_with_fermi_level_at_valence_band_top_eV": {"+1": -0.86, "0": 1.56, "-1": 4.27}, "formation_energy_with_fermi_level_in_mid_gap_eV": 1.38, "growth_for_these_energies": {"favours_the_defect": "most", "chemical_potentials_from_elements_at_0_K_eV": {"F": -2.61}, "in_equilibrium_with": ["O₂ gas at 1000 K and 1 bar", "solid SrF₂ from the Materials Project", "solid V₂O₃(SeO₃)₂ from the Materials Project"]}, "opposite_growth": {"chemical_potentials_from_elements_at_0_K_eV": {"F": -3.09}, "in_equilibrium_with": ["elemental Se", "solid Sr₂V₂O₄(SeO₃)₃ from the Materials Project", "solid Sr₂V₂O₇ from the Materials Project"], "adds_to_formation_energy_eV": 0.49}, "unpaired_electrons": {"+1": 0, "0": 1, "-1": 0}, "capture_of_a_carrier": {"charge_before": -1, "captures": "hole", "zero_phonon_line_eV": 2.71, "relaxation_energy_eV": null, "mean_phonon_energy_meV": null, "huang_rhys_factor": null, "classical_barrier_to_nonradiative_capture_eV": null, "emission_peak_if_radiative_eV": null, "emission_width_at_300_K_eV": null}}, "ground_state": {"method": "r²SCAN", "program": "our DFT code", "energy_above_hull_meV_per_atom": 0, "magnetic_order": "none"}, "notes_on_the_results": {"notes": ["Aligned by the mean electrostatic potential, HSE06's valence-band top lies 0.66 eV below r²SCAN's, and its conduction-band bottom 0.56 eV above r²SCAN's, whose gap is 3.27 eV with the supercell's settings. Unless it is said below, a deep level stays put while those edges move, so its depth changes by that edge's shift.", "The formation energies and levels are from single points in our DFT code with r²SCAN, at the same k-point, on the structures that VASP relaxed: the perfect cell's and the defect's at charges of +1, 0 and −1. The elements' energies are our DFT code's too, as the chemical potentials are. The structures, the spins, the orbitals that decide which states count and the relaxation that follows a capture are VASP's. So are r²SCAN's own gap and band edges above, and the energy by which the perfect crystal traps a carrier, which therefore compares only roughly with the energies here.", "At a charge of −1, it has 1 Se at 1.87 Å. At a charge of 0, with one unpaired electron and 80% of the atoms' spin on two V, it has 1 V at 1.89 Å and 1 Sr at 2.55 Å, and one O atom has moved 2.4 Å away from it. At a charge of +1, it has 1 V at 1.81 Å, and one O atom has moved 2.4 Å away from it.", "From its element at 0 K, whatever else that would form, it costs 2.61 eV less.", "At a charge of −1 the defect can capture a hole from the valence-band top, which frees 2.71 eV. The energy that the atoms then give to phonons is uncertain, since before they move the captured carrier may lie partly in a band, so it isn't given, and nor is what follows from it. Any error in HSE06's gap passes into these energies. The hole is taken from its band's edge, though by this method it first traps itself in this crystal, by 0.69 eV, which would lower the zero-phonon line by as much.", "F₂ and O₂ are taken as no richer than at 1000 K and 1 bar, and all else is at 0 K. With the Fermi level less than 0.86 eV above the valence-band top, or less than 0.22 eV below the conduction-band bottom, its energy is below zero, so it would form until it had pushed the Fermi level back.", "Each charge's spin was chosen at a k-point that splits degenerate levels, and in PBEsol unless another came close there, so a higher one may be the true one. Only its likeliest places were calculated, so a lower one may have been missed. At a charge of 0 and +1 it has pushed one O so far that it may have taken that atom's site, and left that atom as the interstitial. The two may then cost less apart. Only the nearest neighbours are listed, so longer bonds may be left out. In such a compound of V, HSE06's gap may be too wide as well as too narrow, and the levels' depths err with it. The edges' error also passes into the formation energies of charged states, and of those with a shallow or localised carrier."]}, "run_times": {"this_property": ["Our DFT code, r²SCAN single point (72 atoms, 12 k-points): 19 s on 16 vCPUs (AMD EPYC).", "Our DFT code, HSE06 single point with band energies (72 atoms, 4 k-points, bands at 1 k-point): 4.0 min on 32 vCPUs (AMD EPYC).", "Our DFT code, r²SCAN single point with band energies (72 atoms, 24 k-points, bands at 4 k-points): 27 s on 16 vCPUs (AMD EPYC).", "Our DFT code, r²SCAN DFPT Γ-point phonons, permittivity and Born charges with their ground state (72 atoms, 12 k-points, further k-points of its own for the field's response): 7.2 min on 16 vCPUs (AMD EPYC).", "pydefect, finite-size charge corrections, 11 runs: 2 to 5 s each on 4 vCPUs (AMD EPYC), summing to 37 s.", "Our DFT code, r²SCAN single point, 4 runs (1 k-point): from 1.8 min to 3.6 min (both of those: 145 atoms, charged cell) on 4 vCPUs (Intel Xeon), summing to 11 min.", "Its runs, timed or not, include those on the perfect crystal, and any on an element, but not those behind its hull of competing phases."]}}